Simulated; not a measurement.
{"molecule": "Ir(SiH3)", "what": "How (silyl)iridium ionises, takes up an electron and breaks into ions, in the gas", "formula": "H3IrSi", "ligands": {"SiH3": "silyl"}, "about": "Each species is calculated as one molecule in vacuum, in its lowest form found. Molecules are chosen to fill series, and some have never been made.", "series": ["The ions of M(SiH3), in the gas", "The ions of IrX, in the gas", "The ions of Ir(SiH3)(CO)ₙ, in the gas", "Ions by the loss of SiH3 from M(SiH3), in the gas", "Ions by the loss of X from IrX, in the gas", "Ions by the loss of SiH3 from Ir(SiH3)(CO)ₙ, in the gas"], "method": {"program": "PySCF 2.15.1, with density fitting. Our own code converges most of its orbitals, by direct minimisation, moves the atoms, and does some of its sums in a faster order.", "structures": "Relaxed in ωB97X-D3(BJ) and def2-TZVP (def2-SVP on C and H past 12 atoms), with core potentials beyond Kr, and with diffuse s and p functions for an anion. Differences of its forces gave the harmonic vibrations. Hirshfeld's charges and spins rest on spherical, spin-restricted Hartree–Fock atoms in their ground configurations, with fractional fillings.", "search": "A neutral's shapes, conformers and spins were searched with the learned potential OrbMol-v2, and then with DFT. Each ion was relaxed in its likely spins, first in def2-SVP, from the neutral's structure, from forms that the potential proposed and, with up to 8 atoms, from stretched and bent ones. It's the lowest form that any start reached, even if its bonds changed. Other isomers weren't searched for, and may lie lower.", "energies": "Differences of single points on those structures, with all electrons and scalar relativity (X2C), in x2c-TZVPPall with diffuse s, p and d functions (on H, x2c-TZVPall with a diffuse s). Each electronic state is the lowest found in ωB97X-D3(BJ), and the other methods start from it. Open shells are unrestricted, and so is a singlet where that was found to lower it. The main method is ωB97M-V, whose VV10 term is added after convergence, and B2GP-PLYP is a double hybrid. Each species has the spin that is lowest in ωB97M-V, unless all three other functionals put another lower. PBE0, and r²SCAN more so, tend to spread a hole or an extra electron too widely, which makes such ions too stable. An anion counts only if it holds its electron, in ωB97M-V and at its own structure, since the energy of one that doesn't depends on the basis.", "CCSD(T)": "On BHandHLYP's determinant of the same state, in x2c-QZVPPall with diffuse s to f functions (on H, x2c-TZVPPall with diffuse s and p). The empty orbitals are cut to the natural ones with fillings over about 10⁻⁴, and MP2 adds the rest. The valence is correlated, with the outer core of groups 1 to 12 and the filled d shell of groups 13 and 14. It isn't extrapolated to a complete basis.", "shared_terms": "Every method's value includes the same spin–orbit shift, from two-component X2C with Boettger's screening, in a split-valence basis, with 30% exact and 70% non-collinear Slater exchange, whose spin part is scaled where a transition metal's spin would otherwise change. In tests that scaling itself lowered a state by up to 0.14 eV (2% of an ionisation energy), and which states had it isn't recorded. The shift can also miss much of a degenerate level's lowering, which matters most in small radicals of heavy metals. Adiabatic values and thresholds are for 0 K, with the same unscaled zero-point energies. Vertical ones have none. An affinity is positive where the anion lies below the neutral.", "neutrals_whose_search_was_refined_in_PBE0-D3(BJ)_in_dft": ["SiH3"]}, "checks_against_measurements": ["On 24 measured vertical ionisation energies of transition metals' compounds (d⁰ and d¹⁰ halides and oxides, metallocenes and two carbonyls), ωB97M-V is off by a mean of 0.22 eV (2.3%), which passes the limit of 5% that was set beforehand, as do its trends. It had no case like this one, so this counts as unchecked.", "On 23 measured adiabatic ionisation energies of transition metals' compounds (small oxides, carbonyls, Cp compounds and three monofluorides), ωB97M-V is off by a mean of 0.22 eV (2.9%), which passes the limit of 5% that was set beforehand, as do its trends. It had no case like this one, so this counts as unchecked.", "On 36 measured adiabatic electron affinities of transition metals' compounds (mostly oxides and carbonyls, with only two halides), ωB97M-V is off by a mean of 0.20 eV (9.8%), which passes the limit of 12% that was set beforehand, as do its trends. It had no case like this one, so this counts as unchecked.", "On 14 measured vertical detachment energies (two thirds of them of metal halides' closed-shell anions), ωB97M-V is off by a mean of 0.13 eV (2.7%), but that is too few to judge. It gave no value for 1 more. Its mean signed error is -2.0%, and its largest is 0.22 eV. Its differences between related molecules are 17% off, and 5 of the 5 that are clearly not zero have the right sign. The other methods' mean errors are PBE0-D3(BJ) 11.1% on 14, r²SCAN-D4 15.0% on 14, B2GP-PLYP-D3(BJ) 5.4% on 14, CCSD(T) 1.2% on 14.", "On 16 measured thresholds of dissociative ionisation (of halomethanes, three hydrides and three carbonyls), ωB97M-V is off by a mean of 0.25 eV (2.1%), which passes the limit of 3% that was set beforehand, as do its trends. It had no case like this one, so this counts as unchecked.", "Vertical affinities and the other thresholds have no check of their own."], "check_of_the_search": "120 of these molecules, of up to 25 atoms, were drawn at random and calculated again from other starts, with twice the search. Of 63 main-group ones, 59 kept their ionisation energies and adiabatic affinity within 0.05 eV (about 0.5% of an ionisation energy), and in 1 a value changed by over 0.2 eV or only one search found the ion. Of 57 with a transition metal, 54 kept their ionisation energies and adiabatic affinity within 0.05 eV (about 0.5% of an ionisation energy), and in none a value changed by over 0.2 eV or only one search found the ion.", "check_in_a_second_code": "Psi4 1.11 repeated ωB97M-V's single points for 56 small molecules drawn at random, from its own first guess and with no search for the electronic state. Of 99 adiabatic ionisation energies and affinities, 88 agree within 0.02 eV (about 0.2% of an ionisation energy, or 1% of an affinity), and 9 differ by over 0.1 eV. In 8 of those Psi4's total energies are the higher, as they would be if it stopped in a higher state. The median difference is 0.3 meV. ", "doubts": ["Some of these results are doubtful; see the notes after them."], "ionisation": {"vertical_ionisation_energy": {"eV": {"ωB97M-V": 8.62, "PBE0-D3(BJ)": 8.61, "r²SCAN-D4": 8.61, "B2GP-PLYP-D3(BJ)": 8.69, "CCSD(T)": 8.66}, "agreement": "They agree on its sign, and span 0.08 eV (1% of ωB97M-V's).", "of_which_eV": {"spin–orbit": -0.05}}, "adiabatic_ionisation_energy": {"the_ion_is": "rearranged", "eV": {"ωB97M-V": 7.09, "PBE0-D3(BJ)": 7.15, "r²SCAN-D4": 7.1, "B2GP-PLYP-D3(BJ)": 7.02, "CCSD(T)": 7.07}, "agreement": "They agree on its sign, and span 0.13 eV (2% of ωB97M-V's).", "of_which_eV": {"zero-point": -0.02, "spin–orbit": 0.2}}, "the_ion's_relaxation_from_the_neutral's_structure_in_ωB97M-V_eV": -1.77, "the_orbital_that_is_emptied_in_ωB97M-V": {"percent_on": {"Ir 5d": 97}, "rms_radius_Å": 1.2, "without_that_electron_it_is_a": "quartet"}, "notes": ["Ir(SiH3)⁺ has 1 stretched or broken Si–H bond (2.39 Å) and 1 new Ir–H contact at a bonding distance (1.55 Å).", "A spectrum is unlikely to show the adiabatic value, since that form is so unlike the neutral, and a barrier may lie between them.", "In the search's def2-SVP, the lowest form with the neutral's bonds is a quartet 1.4 eV higher, which may not be a minimum."]}, "attachment": {"vertical_electron_affinity": {"eV": {"ωB97M-V": 1.61, "PBE0-D3(BJ)": 1.63, "r²SCAN-D4": 1.74, "B2GP-PLYP-D3(BJ)": 1.72, "CCSD(T)": 1.91}, "agreement": "They agree on its sign, and span 0.30 eV (19% of ωB97M-V's).", "of_which_eV": {"spin–orbit": -0.07}}, "adiabatic_electron_affinity": {"eV": {"ωB97M-V": 1.77, "PBE0-D3(BJ)": 1.8, "r²SCAN-D4": 1.91, "B2GP-PLYP-D3(BJ)": 1.94, "CCSD(T)": 2.06}, "agreement": "They agree on its sign, and span 0.29 eV (16% of ωB97M-V's).", "of_which_eV": {"zero-point": 0.05, "spin–orbit": -0.07}}, "anion's_vertical_detachment_energy": {"eV": {"ωB97M-V": 1.86, "PBE0-D3(BJ)": 1.88, "r²SCAN-D4": 1.98, "B2GP-PLYP-D3(BJ)": 2.04, "CCSD(T)": 2.15}, "agreement": "They agree on its sign, and span 0.29 eV (16% of ωB97M-V's).", "of_which_eV": {"spin–orbit": -0.07}}, "the_ion's_relaxation_from_the_neutral's_structure_in_ωB97M-V_eV": -0.12, "the_extra_electron's_orbital_in_the_relaxed_anion_in_ωB97M-V": {"percent_on": {"Ir 6s": 50, "Ir 5d": 43}, "rms_radius_Å": 1.7, "without_that_electron_it_is_a": "triplet"}}, "breaking": {"a_threshold_is": "The least energy that an electron has to bring, for two parts at rest in their lowest forms. An ion can appear later than that, since no barrier or rate of breaking is calculated, and attachment happens only at the molecule's resonances, which aren't calculated either. A negative threshold means that the step gives out energy. To break a bond into neutrals or an ion pair, an electron usually has to excite the molecule first, which can take several eV more than the energy given. Only the breaks that are listed were calculated, and another, such as one within a ligand or the loss of H2 or HX, may need less.", "breaks": [{"parts": [{"species": "Ir", "name": "iridium atom", "spins": {"Ir": "quartet", "Ir⁺": "quintet", "Ir⁻": "triplet"}, "in_ωB97M-V_eV": {"adiabatic ionisation energy": 8.86, "adiabatic electron affinity": 1.39}}, {"species": "SiH3", "name": "silyl radical", "spins": {"SiH3": "doublet", "SiH3⁺": "singlet", "SiH3⁻": "singlet"}, "in_ωB97M-V_eV": {"adiabatic ionisation energy": 7.97, "adiabatic electron affinity": 1.45}}], "thresholds": [{"bond dissociation energy at 0 K": "Ir(SiH3) → Ir + SiH3", "eV": {"ωB97M-V": 3.03, "PBE0-D3(BJ)": 3.02, "r²SCAN-D4": 3.14, "B2GP-PLYP-D3(BJ)": 3.13, "CCSD(T)": 3.09}, "agreement": "They agree on its sign, and span 0.12 eV (4% of ωB97M-V's).", "of_which_eV": {"zero-point": -0.08, "spin–orbit": -0.27}}, {"dissociative ionisation": "e⁻ + Ir(SiH3) → Ir⁺ + SiH3 + 2 e⁻", "eV": {"ωB97M-V": 11.9, "PBE0-D3(BJ)": 11.88, "r²SCAN-D4": 11.98, "B2GP-PLYP-D3(BJ)": 11.94, "CCSD(T)": 11.76}, "agreement": "They agree on its sign, and span 0.22 eV (2% of ωB97M-V's).", "of_which_eV": {"zero-point": -0.08, "spin–orbit": -0.21}, "dissociation_energy_of_Ir(SiH3)⁺_into_these_in_ωB97M-V_eV": 4.81}, {"dissociative ionisation": "e⁻ + Ir(SiH3) → Ir + SiH3⁺ + 2 e⁻", "eV": {"ωB97M-V": 11.01, "PBE0-D3(BJ)": 11.25, "r²SCAN-D4": 11.48, "B2GP-PLYP-D3(BJ)": 11.15, "CCSD(T)": 11.18}, "agreement": "They agree on its sign, and span 0.47 eV (4% of ωB97M-V's).", "of_which_eV": {"zero-point": -0.06, "spin–orbit": -0.27}, "dissociation_energy_of_Ir(SiH3)⁺_into_these_in_ωB97M-V_eV": 3.92}, {"dissociative attachment": "e⁻ + Ir(SiH3) → Ir⁻ + SiH3", "eV": {"ωB97M-V": 1.64, "PBE0-D3(BJ)": 1.61, "r²SCAN-D4": 1.55, "B2GP-PLYP-D3(BJ)": 1.63, "CCSD(T)": 1.43}, "agreement": "They agree on its sign, and span 0.21 eV (13% of ωB97M-V's).", "of_which_eV": {"zero-point": -0.08, "spin–orbit": -0.04}, "dissociation_energy_of_Ir(SiH3)⁻_into_these_in_ωB97M-V_eV": 3.41}, {"dissociative attachment": "e⁻ + Ir(SiH3) → Ir + SiH3⁻", "eV": {"ωB97M-V": 1.59, "PBE0-D3(BJ)": 1.71, "r²SCAN-D4": 1.87, "B2GP-PLYP-D3(BJ)": 1.89, "CCSD(T)": 1.71}, "agreement": "They agree on its sign, and span 0.30 eV (19% of ωB97M-V's).", "of_which_eV": {"zero-point": -0.13, "spin–orbit": -0.27}, "dissociation_energy_of_Ir(SiH3)⁻_into_these_in_ωB97M-V_eV": 3.35}, {"ion pair": "e⁻ + Ir(SiH3) → Ir⁻ + SiH3⁺ + e⁻", "eV": {"ωB97M-V": 9.61, "PBE0-D3(BJ)": 9.84, "r²SCAN-D4": 9.89, "B2GP-PLYP-D3(BJ)": 9.65, "CCSD(T)": 9.53}, "agreement": "They agree on its sign, and span 0.36 eV (4% of ωB97M-V's).", "of_which_eV": {"zero-point": -0.06, "spin–orbit": -0.04}}]}], "notes": ["In ωB97M-V the lowest dissociative ionisation here is e⁻ + Ir(SiH3) → Ir + SiH3⁺ + 2 e⁻, at 11.01 eV. It's the lowest in the other methods too.", "In ωB97M-V the lowest dissociative attachment here is e⁻ + Ir(SiH3) → Ir + SiH3⁻, at 1.59 eV. Another is lower in PBE0-D3(BJ), r²SCAN-D4, B2GP-PLYP-D3(BJ) and CCSD(T)."]}, "structures": [{"species": "Ir(SiH3)", "spin": "triplet", "⟨S²⟩_in_ωB97M-V": 2.0, "spins_relaxed": ["singlet", "triplet", "quintet"], "electronic_energies_of_other_low_spins_over_this_one_eV": {"singlet": {"ωB97M-V": 0.23, "PBE0-D3(BJ)": 0.25, "r²SCAN-D4": 0.23, "B2GP-PLYP-D3(BJ)": 0.25, "note": "This is a mixture of spins (⟨S²⟩ is 1.00 in ωB97M-V), so the pure singlet's gap may differ much. It's probably about twice as large."}}, "starts_relaxed": {"by the learned potential": 42, "by DFT": 15}, "in_ωB97X-D3(BJ)": {"parts": [{"part": "Ir", "count": 1, "Hirshfeld_charge_e": 0.1, "Hirshfeld_spin": 1.98}, {"part": "SiH3", "count": 1, "distances_Å": {"Ir–Si": 2.289}, "Hirshfeld_charge_e": -0.1, "Hirshfeld_spin": 0.02}], "zero_point_energy_eV": 0.667, "harmonic_wavenumbers_cm⁻¹": "374 474 490 928 958 960 2188 2190 2194", "atoms_Å": "Ir 0.000 0.000 0.000; Si -0.802 1.310 -1.697; H -0.719 2.762 -1.361; H -0.029 1.115 -2.960; H -2.231 1.020 -2.014"}}, {"species": "Ir(SiH3)⁺", "spin": "doublet", "⟨S²⟩_in_ωB97M-V": 0.75, "spins_relaxed": ["doublet", "quartet"], "starts_relaxed": {"by the learned potential": 18, "by DFT": 6}, "in_ωB97X-D3(BJ)": {"parts": [{"part": "Ir", "count": 1, "Hirshfeld_charge_e": 0.42, "Hirshfeld_spin": 0.99}, {"part": "SiH3", "count": 1, "distances_Å": {"Ir–Si": 2.161}, "Hirshfeld_charge_e": 0.58, "Hirshfeld_spin": 0.01}], "zero_point_energy_eV": 0.645, "harmonic_wavenumbers_cm⁻¹": "124 474 507 577 740 981 2288 2316 2393", "atoms_Å": "Ir 0.000 0.000 0.000; Si -1.302 1.568 -0.720; H -0.967 3.002 -0.631; H 0.512 0.191 -1.446; H -2.564 1.305 -1.437"}}, {"species": "Ir(SiH3)⁻", "spin": "doublet", "⟨S²⟩_in_ωB97M-V": 0.76, "spins_relaxed": ["doublet", "quartet"], "starts_relaxed": {"by the learned potential": 14, "by DFT": 4}, "in_ωB97X-D3(BJ)": {"parts": [{"part": "Ir", "count": 1, "Hirshfeld_charge_e": -0.56, "Hirshfeld_spin": 1.01}, {"part": "SiH3", "count": 1, "distances_Å": {"Ir–Si": 2.208}, "Hirshfeld_charge_e": -0.44, "Hirshfeld_spin": -0.01}], "zero_point_energy_eV": 0.619, "harmonic_wavenumbers_cm⁻¹": "331 346 419 942 943 961 1987 2017 2047", "atoms_Å": "Ir 0.000 0.000 0.000; Si 0.850 1.721 -1.091; H 1.627 2.737 -0.269; H 1.851 1.417 -2.194; H -0.124 2.628 -1.826"}}], "notes_on_the_results": {"doubts": ["The methods disagree on the spin of Ir⁺: the triplet is lower in ωB97M-V, by up to 0.13 eV. The relaxed Ir⁺ is taken as the quintet in every method.", "In the reference determinant of B2GP-PLYP-D3(BJ), Ir(SiH3)⁻ at the neutral's structure is a mixture of spins (⟨S²⟩ is 0.95, against 0.75 for a pure doublet), which makes B2GP-PLYP-D3(BJ) less sure."]}, "run_times": ["search over shapes, conformers and spins, with the learned potential OrbMol-v2 (5 atoms): 17 s on 4 vCPUs (AMD EPYC).", "ωB97X-D3(BJ) relaxations of a neutral species, with its vibrations, and its single points in four functionals and with spin–orbit coupling, and its ions at that structure, its Hartree–Fock orbitals and its dipole in small fields, in PySCF, 3 runs (1 to 5 atoms): 38 to 561 s each on 4 vCPUs (AMD EPYC, Intel Xeon).", "CCSD(T) in a quadruple-zeta basis, in PySCF, 3 runs (5 atoms): 111 to 268 s each on 8 vCPUs (AMD EPYC).", "search over the ions' shapes, conformers and spins, with the learned potential OrbMol-v2, 2 runs (4 to 5 atoms): 14 to 26 s each on 4 vCPUs (AMD EPYC).", "ωB97X-D3(BJ) relaxations of a cation, with its vibrations, and its single points in four functionals and with spin–orbit coupling, in PySCF, 3 runs (1 to 5 atoms): 35 to 400 s each on 4 vCPUs (AMD EPYC).", "ωB97X-D3(BJ) relaxations of an anion, with its vibrations, and its single points in four functionals and with spin–orbit coupling, in PySCF, 3 runs (1 to 5 atoms): 55 to 391 s each on 4 vCPUs (AMD EPYC, Intel Xeon).", "CCSD(T) in a quadruple-zeta basis, in PySCF, 6 runs (1 to 4 atoms): 8 to 87 s each on 4 vCPUs (AMD EPYC)."]}